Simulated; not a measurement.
{"formula": "Rb4CdBr6", "space_group": "R-3c", "property": "band gap under pressure", "method": {"name": "r²SCAN+rVV10, from cells of slightly less and more volume with the shape and atoms relaxed, at 0 K", "program": "dft", "known_error": "In our tests of r²SCAN on nine mostly stiff crystals without moments, the gap's dE/d ln V was on average 1.0 eV from the measured one and its dE/dP 7 meV per GPa, though a soft crystal's error per GPa can be many times that."}, "notes": ["The remaining notes are on the crystal's structure and ground state.", "The gap of a halide in r²SCAN+rVV10 is typically 25 to 35% too narrow, by our tests."], "values": {"gap_slope_with_pressure_meV_per_GPa": 68.9, "gap_slope_with_log_volume_eV": -1.16, "least_direct_gap_slope_with_log_volume_eV": -1.18, "hydrostatic_bulk_modulus_GPa": 16.8}, "structure": {"cell": {"a": 12.919, "c": 16.189}, "sites": [["Rb", "6a", 0, 0, 0.25], ["Rb", "18e", 0.3773, 0, 0.25], ["Cd", "6b", 0, 0, 0], ["Br", "36f", 0.0304, 0.1908, 0.4]], "relaxed_in": "r²SCAN+rVV10", "starting_structure": "a measured one from the Crystallography Open Database"}, "ground_state": {"method": "r²SCAN+rVV10", "program": "dft", "energy_above_hull_meV_per_atom": 0, "band_gap_eV": 3.85, "magnetic_order": "none"}, "notes_on_the_results": {"notes": ["With 2% less and more volume (steps of 0.02 in ln V), and the shape and atoms relaxed, the pressure changes by +0.35 and −0.32 GPa, which is a bulk modulus of 16.8 GPa. Each 1% of volume changes a by 0.36% and c by 0.28%.", "The r²SCAN+rVV10 gap changes by +23 meV when squeezed and by −23 meV when stretched, so dE/d ln V is −1.16 eV and dE/dP is 68.9 meV per GPa.", "The least direct gap changes by +24 meV when squeezed and by −24 meV when stretched, so its dE/d ln V is −1.18 eV and its dE/dP is 70.2 meV per GPa."]}, "run_times": {"this_property": ["r²SCAN+rVV10 relaxation in a fixed cell, 5 runs (22 atoms, 54 k-points): from 13 s (1 step) to 25 s (2 steps) on 16 vCPUs, summing to 86 s.", "r²SCAN+rVV10 single point with band energies, 3 runs (22 atoms, 3×3×3 k-mesh, bands at 9 k-points): 9 to 10 s each on 16 vCPUs (AMD EPYC), summing to 28 s.", "Together these used 30 vCPU-minutes."]}}